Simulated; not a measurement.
{"formula": "Ti3ZnB4", "space_group": "Pmmm", "property": "optical response and colour of a metal", "method": {"name": "r²SCAN", "program": "dft", "known_error": "In our tests on 21 metals, its reflectance near 633 nm missed the measured one by 4 percentage points in the median, but by 19 to 28 in copper, TiN and AuAl₂, and in an earlier test by 38 in VN."}, "notes": ["The spectrum is that of independent particles, without local fields or spin–orbit coupling. The free electrons' damping isn't calculated, but taken as 0.1 eV. The transitions between bands are smeared by 0.1 eV, and their lifetimes, which would smooth peaks and dips, are left out.", "A reflectance is a flat surface's at normal incidence, and the colour is that of its mirror reflection in daylight. They and ε are means over polarisations. The film is free-standing and has that mean ε, and the sunlight is AM1.5G. The sphere is far smaller than the wavelength, and a value for a range is a mean over photon energy.", "The lowest plasmon is taken as the first energy at which ε₁ rises through zero with an ε₂ under 2, or under 5 if that zero is sharp. The strongest peak of energy loss can lie far higher. Over 8 eV ε₁ often grazes zero, so the plasmon can be many eV wide, and another zero could have counted. Its energy hasn't been tested against measurement."], "values": {"unscreened_plasma_energy_of_free_electrons_eV": 2.85, "least_unscreened_plasma_energy_over_polarisations_eV": 2.13, "polarisation_of_plasmon_and_onset": "along b", "lowest_plasmon_eV": 19.89, "interband_onset_eV": null, "reflectance_percent": {"450 nm": 48, "550 nm": 48, "633 nm": 55, "650 nm": 55}, "permittivity_at_633_nm": {"ε1": 1.4, "ε2": 23}, "interband_ε2": {"0.5 eV": 37, "0.75 eV": 45, "1 eV": 32, "1.25 eV": 28, "1.5 eV": 26, "2 eV": 22, "3 eV": 14, "5 eV": 9.4}, "colour_CIELAB": {"L*": 76, "a*": 3, "b*": 2, "C*": 4}, "sunlight_absorbed_by_an_opaque_piece_percent": 46, "daylight_through_a_10_nm_film_percent": 24, "width_of_hyperbolic_range_eV": 0.0, "absorption_of_a_small_sphere_in_water_um2_per_um3": {"400 to 700 nm": 13, "700 to 1350 nm": 4.5}, "mean_interband_ε2_from_800_to_2500_nm": 34}, "structure": {"cell": {"a": 3.026, "b": 3.242, "c": 8.252}, "sites": [["Ti", "1a", 0, 0, 0], ["Ti", "2s", 0.5, 0, 0.3073], ["Zn", "1g", 0, 0.5, 0.5], ["B", "2r", 0, 0.5, 0.2132], ["B", "2t", 0.5, 0.5, 0.1079]], "relaxed_in": "r²SCAN", "starting_structure": "a calculated one, made by putting other elements into a structure from the Materials Project or the Crystallography Open Database and relaxing it with the learned potential PET-OMat"}, "ground_state": {"method": "r²SCAN", "program": "dft", "energy_above_hull_meV_per_atom": 14, "magnetic_order": "none"}, "notes_on_the_results": {"notes": ["The free electrons' plasma energy is 2.85 eV (3.0 along a, 3.3 along b and 2.1 along c). The plasmon is given for light polarised along b, where the crystal conducts best. That polarisation's ε₁ first rises through zero at 0.52 eV, but with an ε₂ of 48 that is too damped to count as a plasmon. The lowest zero that is sharp, or has little loss, is the plasmon at 19.89 eV.", "Up to 8 eV, the mean ε₂ of the transitions between bands has a local peak of 46 at 0.7 eV. For light polarised along b, the ε₂ of the transitions between bands is already over 1 at 0.3 eV, the lowest energy that is looked at, so no onset is given. A clear window, in which it stays under 1 just above the plasmon, is looked for only where the plasmon lies under 5 eV.", "At 633 nm, by axis, ε is −0.24 + 27i along a, 2.1 + 18i along b and 2.3 + 25i along c. Depending on the polarisation, it reflects 59% along a, 50% along b and 56% along c, a contrast of 9 points.", "The absorption of a small sphere of it in water has no strong, clear peak between 0.5 and 5 eV, but rises to 50 μm² per μm³ by 5 eV. The sphere's plasmon needs ε₁ near −3.5 and a small ε₂.", "From 3.10 eV to 5.93 eV, ε₁ is negative for one polarisation and positive for another, and that is the widest of several such stretches. But to count as hyperbolic it has to be larger in size than ε₂ in both, and no such range is 0.05 eV wide. Within that stretch it comes nearest at 4.18 eV, where ε is −0.26 + 9.0i along a, 3.0 + 11i along b and −3.0 + 11i along c."]}, "run_times": {"this_property": ["r²SCAN single point with independent-particle optics (8 atoms, 720 k-points, 360-point k-mesh for the optics, 74 bands, k·p interpolation between the k-points): 45 s on 4 vCPUs (AMD EPYC)."]}}